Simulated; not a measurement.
{"formula": "CaZn2N2", "space_group": "P-3m1", "property": "orbital make-up of the electronic states", "method": {"name": "r²SCAN, with Löwdin's projections of the states", "program": "our DFT code", "known_error": "In our tests on 61 crystals, our DFT code and VASP agreed within 0.05 eV on a centre and 1 point on a share nine times in ten, but another choice of orbitals often changes a share by 10 to 60% of itself, and typically moves a centre by 0.1 eV, or by 0.3 for an early metal's d and 0.7 for a metal's p."}, "notes": ["Our DFT code projects the states on free atoms' orbitals, made orthogonal by Löwdin's method, and our own script averages over energy, so counts and shares are approximate.", "A shell's centre is the mean energy of the middle 80% of its filled states, over all its element's atoms, and its marks are the means around their 10% and 90% points. Its count includes its share of the bonds, so a formally empty shell has one too.", "What a shell has below the lowest energy that is counted, as in the 2s bands of N, O and F, is left out, so its count can be short.", "In our tests against measurement (in arXiv:1505.05245 and arXiv:2007.11150), r²SCAN put the d states of Zn and Cd 1.6 to 3.2 eV too high.", "Energies are from the valence-band top, and states are counted down to −12 eV, or −17 for Zn 3d. A shell may have gaps between its marks, so its centre is a mean and needn't be a level. Weight in a distant band can pull a mark far out, and the centre too.", "The shares of the highest filled and the lowest empty state are means over any states that are degenerate with them. Those within 0.3 eV can differ, since a flatter band nearby can outweigh that state.", "The empty d shell of Ca is projected on for the shares, and not for the counts.", "The d shell of Ca is wide enough to take in part of the neighbours' states, so its weight in the filled states can be too high.", "The remaining notes are on the crystal's structure and ground state.", "The gap in r²SCAN is typically 20 to 30% too narrow, by our tests."], "caution": "Some of these results are doubtful; see the notes after them.", "values": {"filled_shells": {"Zn 3d": {"electrons_per_atom": 10.0, "centre_eV": -6.48, "lower_mark_eV": -7.1, "upper_mark_eV": -5.2}, "N 2p": {"electrons_per_atom": 4.8, "centre_eV": -2.67, "lower_mark_eV": -6.2, "upper_mark_eV": -0.9}}, "shares_within_0.3_eV_of_the_valence_band_top_percent": {"N 2p": 85, "Zn 3d": 10, "Ca 3d": 2, "the rest": 3}, "shares_within_0.3_eV_of_the_conduction_band_bottom_percent": {"N 2p": 15, "Ca 3d": 2, "Zn 3d": 1, "the rest": 82}, "shares_of_the_highest_filled_state_percent": {"N 2p": 87, "Zn 3d": 11, "the rest": 2}, "shares_of_the_lowest_empty_state_percent": {"N 2p": 6, "Ca 3d": 2, "Zn 3d": 1, "the rest": 92}}, "structure": {"cell": {"a": 3.44, "c": 5.977}, "sites": [["Ca", "1a", 0, 0, 0], ["Zn", "2d", "1/3", "2/3", 0.3617], ["N", "2d", "1/3", "2/3", 0.7387]], "relaxed_in": "r²SCAN", "starting_structure": "a calculated one from the Materials Project"}, "ground_state": {"method": "r²SCAN", "program": "our DFT code", "energy_above_hull_meV_per_atom": 0, "magnetic_order": "none"}, "notes_on_the_results": {"notes": ["The rest of the states lies in shells that aren't named, such as most elements' outer s, or in no orbital, as between the atoms. At the conduction-band bottom it is so large that the named shells are a poor description. Most metals' empty p shells aren't projected on, so their neighbours' counts and shares take in part of that weight."]}, "run_times": {"this_property": ["Our DFT code, r²SCAN single point with density of states, 2 runs (5 atoms, 405 k-points, 3,610-point k-mesh for the density of states): 11 to 14 s each on 4 vCPUs (AMD EPYC).", "Of these, the runs added for the analysis of the shells (methods run: r²SCAN) used 56 vCPU-seconds.", "Of these, the runs added for the analysis of the band edges (methods run: r²SCAN) used 44 vCPU-seconds.", "A calculation may also rest on runs that weren't added for it."]}}